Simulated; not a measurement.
{"series": "Binding of C₅H₅N, to give M(II) with 1 × pyridine, at a net charge of +2", "what_changes": "the element M", "about": "These values are gathered from the members' own records, and the series may have further members that aren't given here. A pair of members is compared in the methods that have both. The methods disagree on it if two put it in opposite orders, each by more than any stated margin, and it's otherwise too close to tell if one is within that margin. Signs are counted likewise. A percentage is null where the mean size is within the margin. Agreement between methods doesn't show that they're right.", "quantities": [{"quantity": "log₁₀ K of binding, with 12 outer waters", "methods_and_checks": ["Single points in def2-TZVPD and SMD water, with any CCSD(T) in a local approximation (DLPNO) and near its basis limit, on B3LYP-D4's structures and vibrations of the lowest forms that a learned potential proposed, at 25 °C. Any CCSD(T) has ωB97M-V's outer waters. All methods share their arrangements, which scatter by about 6 kJ/mol a solute, so small differences between members may be chance. Against 553 binding constants that were measured, or follow from measured constants, ωB97M-V's values with 12 outer waters were 2.5 powers of ten off on average (50% of their mean size), with a mean error of +1.8. The other methods' average misses were: PBE0-D3(BJ) 3.3, r²SCAN-D4 2.9, CCSD(T) 2.5 (on 131). Between like-charged cases that differ only in the ion or the ligand, the 2741 changes were off by 67% of their measured mean size, and 92% of the 1754 of a power of ten or more had the right sign. Within one oxidation state, the 2708 changes were off by 67% of their measured mean size, and 92% of the 1736 of a power of ten or more had the right sign. The check of ωB97M-V, whose marks were 2 powers of ten, 50% and 85%, was missed."], "members": [{"member": "Co", "note": "[Co(H₂O)₆]²⁺ + C₅H₅N ⇌ [Co(C₅H₅N)(H₂O)₅]²⁺ + H₂O.", "ωB97M-V": 5.2, "PBE0-D3(BJ)": 5.6, "r²SCAN-D4": 5.1}, {"member": "Ni", "note": "[Ni(H₂O)₆]²⁺ + C₅H₅N ⇌ [Ni(C₅H₅N)(H₂O)₅]²⁺ + H₂O.", "ωB97M-V": 6.0, "PBE0-D3(BJ)": 6.9, "r²SCAN-D4": 6.8}, {"member": "Cu", "note": "[Cu(H₂O)₆]²⁺ + C₅H₅N ⇌ [Cu(C₅H₅N)(H₂O)₄]²⁺ + 2 H₂O.", "ωB97M-V": 5.8, "PBE0-D3(BJ)": 7.5, "r²SCAN-D4": 7.0}, {"member": "Zn", "note": "[Zn(H₂O)₆]²⁺ + C₅H₅N ⇌ [Zn(C₅H₅N)(H₂O)₅]²⁺ + H₂O.", "ωB97M-V": 3.5, "PBE0-D3(BJ)": 3.8, "r²SCAN-D4": 3.1, "CCSD(T)": 3.6}], "agreement": {"margin": 0.5, "all methods": {"on_each_member's_sign": {"agree": 4, "disagree": 0}, "on_each_pair's_order": {"agree": 5, "disagree": 0, "too_close_to_tell": 1}}, "PBE0-D3(BJ) against ωB97M-V": {"on_each_member's_sign": {"agree": 4, "disagree": 0}, "on_each_pair's_order": {"agree": 5, "disagree": 0, "too_close_to_tell": 1}, "mean_difference": 0.825, "mean_absolute_difference_as_percent_of_the_mean_size": 16.1, "mean_absolute_difference_in_changes_between_members_as_percent_of_their_mean_size": 58.0}, "r²SCAN-D4 against ωB97M-V": {"on_each_member's_sign": {"agree": 4, "disagree": 0}, "on_each_pair's_order": {"agree": 5, "disagree": 0, "too_close_to_tell": 1}, "mean_difference": 0.375, "mean_absolute_difference_as_percent_of_the_mean_size": 12.2, "mean_absolute_difference_in_changes_between_members_as_percent_of_their_mean_size": 70.4}}}, {"quantity": "log₁₀ K of binding, with no outer waters", "methods_and_checks": ["Single points in def2-TZVPD and SMD water, with any CCSD(T) in a local approximation (DLPNO) and near its basis limit, on B3LYP-D4's structures and vibrations of the lowest forms that a learned potential proposed, at 25 °C. Each species' form was chosen by ωB97M-V, allowing for outer waters, and so needn't be its lowest without them, or in another method. Against 553 binding constants that were measured, or follow from measured constants, ωB97M-V's values with no outer waters were 9.3 powers of ten off on average (185% of their mean size), with a mean error of +9.3. The other methods' average misses were: PBE0-D3(BJ) 10.0, r²SCAN-D4 10.1, LC-ωPBE-D3(BJ) 10.4, CCSD(T) 9.1 (on 188). Between like-charged cases that differ only in the ion or the ligand, the 2741 changes were off by 121% of their measured mean size, and 93% of the 1754 of a power of ten or more had the right sign. Within one oxidation state, the 2708 changes were off by 120% of their measured mean size, and 93% of the 1736 of a power of ten or more had the right sign. The check of ωB97M-V, whose marks were 2 powers of ten, 50% and 85%, was missed."], "members": [{"member": "Co", "note": "[Co(H₂O)₆]²⁺ + C₅H₅N ⇌ [Co(C₅H₅N)(H₂O)₅]²⁺ + H₂O.", "ωB97M-V": 2.0, "PBE0-D3(BJ)": 2.4, "r²SCAN-D4": 2.3, "LC-ωPBE-D3(BJ)": 3.1}, {"member": "Ni", "note": "[Ni(H₂O)₆]²⁺ + C₅H₅N ⇌ [Ni(C₅H₅N)(H₂O)₅]²⁺ + H₂O.", "ωB97M-V": 3.3, "PBE0-D3(BJ)": 3.9, "r²SCAN-D4": 3.9, "LC-ωPBE-D3(BJ)": 4.8}, {"member": "Cu", "note": "[Cu(H₂O)₆]²⁺ + C₅H₅N ⇌ [Cu(C₅H₅N)(H₂O)₄]²⁺ + 2 H₂O.", "ωB97M-V": 4.3, "PBE0-D3(BJ)": 5.7, "r²SCAN-D4": 5.5, "LC-ωPBE-D3(BJ)": 7.2}, {"member": "Zn", "note": "[Zn(H₂O)₆]²⁺ + C₅H₅N ⇌ [Zn(C₅H₅N)(H₂O)₅]²⁺ + H₂O.", "ωB97M-V": 1.9, "PBE0-D3(BJ)": 2.3, "r²SCAN-D4": 2.0, "LC-ωPBE-D3(BJ)": 3.0, "CCSD(T)": 2.0}], "agreement": {"margin": 0.5, "all methods": {"on_each_member's_sign": {"agree": 4, "disagree": 0}, "on_each_pair's_order": {"agree": 5, "disagree": 0, "too_close_to_tell": 1}}, "PBE0-D3(BJ) against ωB97M-V": {"on_each_member's_sign": {"agree": 4, "disagree": 0}, "on_each_pair's_order": {"agree": 5, "disagree": 0, "too_close_to_tell": 1}, "mean_difference": 0.7, "mean_absolute_difference_as_percent_of_the_mean_size": 24.3, "mean_absolute_difference_in_changes_between_members_as_percent_of_their_mean_size": 37.6}, "r²SCAN-D4 against ωB97M-V": {"on_each_member's_sign": {"agree": 4, "disagree": 0}, "on_each_pair's_order": {"agree": 5, "disagree": 0, "too_close_to_tell": 1}, "mean_difference": 0.55, "mean_absolute_difference_as_percent_of_the_mean_size": 19.1, "mean_absolute_difference_in_changes_between_members_as_percent_of_their_mean_size": 42.4}, "LC-ωPBE-D3(BJ) against ωB97M-V": {"on_each_member's_sign": {"agree": 4, "disagree": 0}, "on_each_pair's_order": {"agree": 5, "disagree": 0, "too_close_to_tell": 1}, "mean_difference": 1.65, "mean_absolute_difference_as_percent_of_the_mean_size": 57.4, "mean_absolute_difference_in_changes_between_members_as_percent_of_their_mean_size": 68.2}}}, {"quantity": "the product's shortest bond from the centre to that ligand, in Å", "methods_and_checks": ["B3LYP-D4 in C-PCM water, with no outer waters. Each species' form was chosen by ωB97M-V, allowing for outer waters, and so needn't be its lowest without them, or in another method."], "members": [{"member": "Co", "note": "In [Co(C₅H₅N)(H₂O)₅]²⁺.", "B3LYP-D4": 2.108}, {"member": "Ni", "note": "In [Ni(C₅H₅N)(H₂O)₅]²⁺.", "B3LYP-D4": 2.059}, {"member": "Cu", "note": "In [Cu(C₅H₅N)(H₂O)₄]²⁺.", "B3LYP-D4": 1.977}, {"member": "Zn", "note": "In [Zn(C₅H₅N)(H₂O)₅]²⁺.", "B3LYP-D4": 2.086}]}]}